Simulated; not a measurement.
{"material": "Pd(111) on Mo₅Si₃(101) (W₅Si₃ structure)", "family": "metal films on ceramics with which they would react", "design": {"metal": "Pd(111)", "substrate": "Mo5Si3(101)"}, "interface": "Pd(111) on Mo₅Si₃(101) (W₅Si₃ structure)", "metal_structure": "fcc", "model": "A clean film on a clean face, at 0 K. It is strained to a common cell with at least six of its atoms to a layer, and never to a smaller one or a multiple of that, even where the two lattices match, so it usually meets the face at many different sites. The work of adhesion is the work to part them, or twice the metal's surface energy if that is less. The contact angle follows from it by the Young–Dupré equation.", "method": "r²SCAN+rVV10 with PAW at 450 eV, in the DFT code. The learned potential PET-MAD searched for the face's reconstruction and the film's placing, and DFT relaxed the lowest that it found, with the ceramic's lower half held and the film's outer layers rigid. There is no dipole correction. Each material's crystal and surface energy, and an insulator's band edges, were calculated once beforehand, and aren't among this design's timed runs.", "check_against_measurements": {"summary": "This method failed its check. On 45 pairs that would react, changes in the work of adhesion were 1.3 J/m² from those of liquid drops, mostly read at second hand, where 0.45 was allowed and predicting none gives 0.94. Under half of the large changes had the right sign. The drops' works were divided by 0.78, for temperature. A real drop lies on the products of its reaction, while this film lies on the unreacted crystal. The angle was not scored, and the height and any barrier are unchecked.", "properties": {}}, "work_of_adhesion_J_per_m2": 3.78, "work_to_part_J_per_m2": 4.55, "work_to_part_before_sides_relax_J_per_m2": 4.95, "work_to_part_by_PET_MAD_J_per_m2": 3.98, "given_back_as_sides_relax_J_per_m2": {"film": 0.3, "ceramic": 0.1}, "contact_angle_degrees": 0, "metal_surface_energy_J_per_m2": 1.89, "ceramic_surface_energy_mean_of_both_faces_J_per_m2": 2.74, "first_layer_above_highest_ceramic_atom_angstrom": 1.82, "first_layer_to_nearest_ceramic_atom": {"Pd–Mo": {"least_angstrom": 2.54, "mean_angstrom": 2.66, "film_atoms": 8, "film_atoms_near_the_least": 8, "near_means_within_angstrom": 0.35}, "Pd–Si": {"least_angstrom": 2.4, "mean_angstrom": 2.67, "film_atoms": 8, "film_atoms_near_the_least": 6, "near_means_within_angstrom": 0.35}}, "in_the_top_angstrom_of_a_cell_of_the_bare_face": "4 Mo and 3 Si", "area_angstrom2": 52.0, "film_principal_strains": [0.0098, -0.0194], "angle_as_laid_between_film_shortest_in_plane_bond_and_face_shortest_repeat_degrees": 19.0, "k_mesh": [4, 4, 1], "crystals": ["Mo₅Si₃ is indexed in I4/mcm, with a = 9.626 Å, c = 4.884 Å, as DFT relaxed it. It started from the Crystallography Open Database's entry 1537674, which PET-MAD relaxed first."], "structure_relaxed_by_PET_MAD": {"cell_angstrom": [[-0.825, 7.184, 0.0], [-7.231, 0.0, 0.0], [0.0, 0.0, 27.05]], "elements": ["Mo", "Si", "Mo", "Mo", "Si", "Mo", "Si", "Mo", "Mo", "Si", "Mo", "Mo", "Si", "Mo", "Si", "Mo", "Mo", "Si", "Mo", "Mo", "Si", "Mo", "Si", "Mo", "Mo", "Si", "Mo", "Mo", "Si", "Mo", "Si", "Mo", "Pd", "Pd", "Pd", "Pd", "Pd", "Pd", "Pd", "Pd", "Pd", "Pd", "Pd", "Pd", "Pd", "Pd", "Pd", "Pd", "Pd", "Pd", "Pd", "Pd", "Pd", "Pd", "Pd", "Pd", "Pd", "Pd", "Pd", "Pd", "Pd", "Pd", "Pd", "Pd"], "positions_angstrom": [[-7.017, 2.797, 5.5], [-3.649, 5.387, 5.701], [-1.574, 6.907, 6.023], [-6.172, 5.315, 5.846], [-2.145, 1.884, 5.702], [-4.429, 2.996, 6.24], [-5.647, 0.743, 6.118], [-1.568, 4.274, 6.687], [-3.411, 0.226, 7.247], [-6.493, 3.684, 7.829], [-0.509, 1.484, 7.934], [-6.899, 6.184, 8.036], [-2.848, 2.569, 8.097], [-4.238, 4.809, 8.265], [-2.25, 6.298, 8.513], [-5.225, 1.771, 8.852], [-1.354, 4.133, 9.526], [-5.169, 6.802, 9.887], [-2.342, 1.11, 10.145], [-7.738, 6.879, 10.352], [-3.712, 3.328, 10.303], [-6.016, 4.417, 10.38], [-7.283, 2.197, 10.487], [-3.179, 5.749, 11.029], [-5.006, 1.619, 11.678], [-1.099, 5.254, 12.379], [-2.182, 2.892, 12.252], [-0.403, 0.666, 12.574], [-4.491, 4.032, 12.621], [-5.96, 6.159, 12.487], [-3.006, 0.496, 12.796], [-6.877, 3.283, 12.773], [-10.325, 5.509, 13.886], [-12.375, 7.231, 14.793], [-7.753, 6.304, 14.67], [-11.832, 9.903, 14.536], [-14.404, 8.965, 14.762], [-9.797, 8.159, 14.817], [-13.768, 11.742, 14.776], [-9.273, 10.853, 14.806], [-8.804, 5.175, 17.007], [-10.81, 6.917, 17.021], [-13.421, 6.044, 17.048], [-10.231, 9.643, 17.056], [-12.81, 8.765, 17.026], [-8.2, 7.84, 17.046], [-12.193, 11.445, 16.952], [-14.838, 10.541, 17.044], [-7.229, 4.874, 19.303], [-9.243, 6.67, 19.303], [-11.852, 5.772, 19.303], [-8.649, 9.364, 19.303], [-11.257, 8.466, 19.303], [-13.866, 7.568, 19.303], [-10.663, 11.16, 19.303], [-13.271, 10.262, 19.303], [-10.311, 5.472, 21.55], [-12.325, 7.268, 21.55], [-7.702, 6.37, 21.55], [-11.73, 9.963, 21.55], [-14.339, 9.065, 21.55], [-9.716, 8.167, 21.55], [-13.744, 11.759, 21.55], [-9.122, 10.861, 21.55]]}, "structure_relaxed_by_DFT": {"cell_angstrom": [[-0.825, 7.184, 0.0], [-7.231, 0.0, 0.0], [0.0, 0.0, 27.05]], "elements": ["Mo", "Si", "Mo", "Mo", "Si", "Mo", "Si", "Mo", "Mo", "Si", "Mo", "Mo", "Si", "Mo", "Si", "Mo", "Mo", "Si", "Mo", "Mo", "Si", "Mo", "Si", "Mo", "Mo", "Si", "Mo", "Mo", "Si", "Mo", "Si", "Mo", "Pd", "Pd", "Pd", "Pd", "Pd", "Pd", "Pd", "Pd", "Pd", "Pd", "Pd", "Pd", "Pd", "Pd", "Pd", "Pd", "Pd", "Pd", "Pd", "Pd", "Pd", "Pd", "Pd", "Pd", "Pd", "Pd", "Pd", "Pd", "Pd", "Pd", "Pd", "Pd"], "positions_angstrom": [[-7.017, 2.797, 5.5], [-3.649, 5.387, 5.701], [-1.574, 6.907, 6.023], [-6.172, 5.315, 5.846], [-2.145, 1.884, 5.702], [-4.429, 2.996, 6.24], [-5.647, 0.743, 6.118], [-1.568, 4.274, 6.687], [-3.411, 0.226, 7.247], [-6.493, 3.684, 7.829], [-0.509, 1.484, 7.934], [-6.899, 6.184, 8.036], [-2.848, 2.569, 8.097], [-4.238, 4.809, 8.265], [-2.25, 6.298, 8.513], [-5.225, 1.771, 8.852], [-1.36, 4.13, 9.517], [-5.202, 6.801, 9.892], [-2.357, 1.093, 10.131], [-7.752, 6.87, 10.342], [-3.721, 3.304, 10.292], [-6.036, 4.4, 10.366], [-7.311, 2.187, 10.498], [-3.223, 5.716, 11.031], [-5.038, 1.61, 11.699], [-1.103, 5.248, 12.327], [-2.17, 2.929, 12.239], [-0.421, 0.639, 12.574], [-4.491, 4.002, 12.609], [-5.943, 6.11, 12.446], [-2.999, 0.488, 12.755], [-6.879, 3.284, 12.777], [-10.313, 5.475, 13.872], [-12.368, 7.217, 14.74], [-7.746, 6.279, 14.627], [-11.826, 9.881, 14.505], [-14.414, 8.94, 14.732], [-9.801, 8.146, 14.792], [-13.763, 11.719, 14.745], [-9.258, 10.837, 14.805], [-8.802, 5.172, 16.962], [-10.809, 6.902, 16.972], [-13.42, 6.042, 16.994], [-10.229, 9.635, 17.012], [-12.802, 8.755, 16.963], [-8.2, 7.832, 17.004], [-12.191, 11.434, 16.915], [-14.83, 10.536, 17.005], [-7.225, 4.88, 19.243], [-9.239, 6.676, 19.243], [-11.848, 5.778, 19.243], [-8.644, 9.37, 19.243], [-11.253, 8.472, 19.243], [-13.862, 7.574, 19.243], [-10.658, 11.166, 19.243], [-13.267, 10.268, 19.243], [-10.307, 5.478, 21.489], [-12.321, 7.274, 21.489], [-7.698, 6.376, 21.489], [-11.726, 9.968, 21.489], [-14.335, 9.07, 21.489], [-9.712, 8.172, 21.489], [-13.74, 11.764, 21.489], [-9.117, 10.866, 21.489]]}, "work_of_adhesion_is_capped": "The calculated work to part is larger than the metal's own work of cohesion, so the work of adhesion is the latter. The work to part is the interface's, and a margin of under about 0.1 J/m² doesn't settle which would break first.", "notes_on_the_results": {"warnings": ["By PET-MAD's energies of known phases, these two would react, by 0.23 eV an atom. This is their contact before any new phase has grown."]}, "run_times": ["search of a film's placings with PET-MAD (64 atoms): 91 s on 16 vCPUs (AMD EPYC).", "r²SCAN+rVV10 relaxation of a slab, 5 runs (32 to 64 atoms): 18 to 244 s each on 16 vCPUs (AMD EPYC, Intel Xeon)."]}